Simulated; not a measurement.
{"formula": "In2HfS3", "space_group": "P2_1/m", "property": "Seebeck coefficient against doping and temperature", "of": {"carriers": "electrons"}, "method": {"name": "Boltzmann equation at a constant relaxation time, on r²SCAN's bands with spin–orbit coupling and without rVV10", "program": "The DFT code and BoltzTraP2 26.3.1", "known_error": "In our tests on six undoped semimetals at 300 K, it had the wrong sign in four, and missed the measured coefficients by 9 to 177 μV/K. In later tests with the DFT code on ScAs and WSi₂, whose bands overlap by over 1 eV, it had the right signs, and missed their small coefficients by up to 7 μV/K. In our tests on 18 doped crystals with gaps under 1 eV in r²SCAN, it missed 76 measured coefficients by 24 μV/K in the median, and nine in ten by under 100. Our checks add no k-points between the lines that a note describes, so a value can occasionally be off by several times what they show, above all where many bands cross near an edge, as in a supercell."}, "notes": ["Each mass is that of one parabolic band with as many electrons and the same conductivity or Seebeck coefficient. Those are of the electrons alone, and count the undoped crystal's own among them.", "The values without an axis are for grains of all orientations side by side. In so low a symmetry the axes are the conductivity's principal ones, which are found anew at each doping and temperature.", "While one sign of carrier conducts, the coefficient depends on how the relaxation time changes with energy, and not on its length. The second set of values has scattering in proportion to the density of states, which in doped crystals missed measurements by more, nearly always falling short, and sometimes had the wrong sign.", "Doping only moves the Fermi level in the static crystal's bands, which is crude at 10²¹ per cm³. Phonon drag and polarons are left out, and whether the crystal can be so doped or so heated isn't calculated."], "caution": "Some of these results are doubtful; see the notes after them.", "structure": {"cell": {"a": 8.917, "b": 3.674, "c": 9.018, "beta": 100.08}, "sites": [["In", "2e", 0.0002, 0.25, 0.1793], ["In", "2e", 0.7543, 0.25, 0.5494], ["Hf", "2e", 0.4094, 0.25, 0.8263], ["S", "2e", 0.1527, 0.25, 0.6647], ["S", "2e", 0.499, 0.25, 0.3277], ["S", "2e", 0.6729, 0.25, 0.0044]], "relaxed_in": "r²SCAN+rVV10", "starting_structure": "a calculated one, made by putting other elements into a structure from the Materials Project or the Crystallography Open Database and relaxing it with the learned potential PET-OMat"}, "values": {"net_doping_per_cm3": [1e+18, 1e+19, 1e+20, 1e+21], "seebeck_coefficient_microvolt_per_K": {"300 K": [-14, -96, -97, -41], "600 K": [-24, -47, -140, -71], "900 K": [-34, -45, -120, -93]}, "seebeck_coefficient_with_scattering_by_density_of_states_microvolt_per_K": {"300 K": [-31, -85, -53, 12], "600 K": [2, -13, -68, -13], "900 K": [20, 14, -31, -30]}, "seebeck_coefficient_by_axis_microvolt_per_K": {"best conducting": {"300 K": [129, -193, -97, -47], "600 K": [92, 73, -168, -78], "900 K": [77, 69, -192, -102]}, "second": {"300 K": [-187, 37, -102, -29], "600 K": [-172, -180, -97, -54], "900 K": [-171, -176, -21, -71]}, "third": {"300 K": [-87, -136, -78, -33], "600 K": [-74, -87, -112, -58], "900 K": [-82, -87, -114, -81]}}, "conductivity_over_relaxation_time_1e18_per_ohm_m_s": {"300 K": [1.4, 1.6, 8.1, 56], "600 K": [4.7, 4.8, 8.5, 54], "900 K": [8.7, 8.8, 11, 50]}, "conductivity_over_relaxation_time_by_axis_1e18_per_ohm_m_s": {"best conducting": {"300 K": [2.2, 2.5, 15, 110], "600 K": [7.5, 7.1, 15, 110], "900 K": [14, 14, 18, 100]}, "second": {"300 K": [1.7, 1.9, 7.2, 49], "600 K": [5.6, 6.1, 8.4, 45], "900 K": [11, 11, 13, 41]}, "third": {"300 K": [0.37, 0.47, 2.3, 6.8], "600 K": [1.0, 1.1, 2.0, 6.9], "900 K": [1.5, 1.6, 2.1, 6.8]}}, "undoped_seebeck_coefficient_microvolt_per_K": {"300 K": -3, "600 K": -22, "900 K": -33}, "undoped_seebeck_coefficient_with_scattering_by_density_of_states_microvolt_per_K": {"300 K": -23, "600 K": 3, "900 K": 21}, "undoped_seebeck_coefficient_by_axis_microvolt_per_K": {"best conducting": {"300 K": 137, "600 K": 94, "900 K": 77}, "second": {"300 K": -184, "600 K": -170, "900 K": -170}, "third": {"300 K": -79, "600 K": -72, "900 K": -82}}, "undoped_conductivity_over_relaxation_time_1e18_per_ohm_m_s": {"300 K": 1.4, "600 K": 4.7, "900 K": 8.7}, "undoped_conductivity_over_relaxation_time_by_axis_1e18_per_ohm_m_s": {"best conducting": {"300 K": 2.3, "600 K": 7.5, "900 K": 14}, "second": {"300 K": 1.6, "600 K": 5.5, "900 K": 11}, "third": {"300 K": 0.36, "600 K": 1.0, "900 K": 1.5}}, "undoped_carriers_of_each_sign_per_cm3": {"300 K": 8.7e+18, "600 K": 3.1e+19, "900 K": 6.6e+19}, "fermi_level_above_the_conduction_band_bottom_eV": {"300 K": [-0.01, 0.01, 0.1, 0.34], "600 K": [-0.01, 0.0, 0.08, 0.33], "900 K": [-0.02, -0.01, 0.05, 0.31]}, "conductivity_mass_in_electron_masses": {"300 K": [0.33, 0.33, 0.35, 0.5], "600 K": [0.36, 0.36, 0.38, 0.53], "900 K": [0.41, 0.41, 0.43, 0.56]}, "seebeck_mass_in_electron_masses": {"300 K": [0.71, 0.71, 0.76, 1.4], "600 K": [0.8, 0.8, 0.85, 1.2], "900 K": [0.92, 0.92, 0.95, 1.1]}, "highest_power_factor_over_relaxation_time_1e10_W_per_m_K2_s": {"300 K": 9.4, "600 K": 28, "900 K": 46}, "doping_at_that_power_factor_per_cm3": {"300 K": 1e+21, "600 K": 7e+20, "900 K": 7e+20}, "seebeck_coefficient_at_that_power_factor_microvolt_per_K": {"300 K": -41, "600 K": -85, "900 K": -113}, "with_a_coefficient_of_at_least_100_microvolt_per_K": {"highest_power_factor_over_relaxation_time_1e10_W_per_m_K2_s": {"300 K": 7.6, "600 K": 27}, "doping_at_that_power_factor_per_cm3": {"300 K": 9e+19, "600 K": 4e+20}, "seebeck_coefficient_at_that_power_factor_microvolt_per_K": {"300 K": -100, "600 K": -101}}, "gap_of_these_bands_eV": 0.03}, "ground_state": {"method": "r²SCAN+rVV10", "program": "dft", "energy_above_hull_meV_per_atom": 32, "magnetic_order": "none"}, "notes_on_the_results": {"notes": ["The undoped crystal's own electrons and holes change the coefficient by 10 μV/K or more up to 10¹⁹ per cm³ at 300 K, up to 10²⁰ at 600 K and up to 10²⁰ at 900 K, and the second set's often at heavier doping and lower temperature too. Those values hang on the gap, and on giving electrons and holes the same relaxation time. r²SCAN usually makes a gap too narrow. HSE06 gives these bands a gap of 0.11 eV.", "The bands have a gap of 0.03 eV, against a gap of 0.05 eV without spin–orbit coupling. A narrow gap or an overlap can change much with the method, and these results with it.", "Within 0.3 eV of their bottom, the conduction bands have minima at a point near k = (0.5, 0.47, −0.5) (2 valleys). Here k is in the reciprocal axes of the conventional cell. Valleys with a barrier of under 15 meV between them count as one. Where two bands cross, the interpolation can make the crossing look like a valley.", "The sums count the calculated bands' states within 1.2 eV of the band edges, with BoltzTraP2's limit on the Fermi function's argument (fd._FD_XMAX) set to 60. For the second set, our script finds the mean squared velocity at each energy in bins of 0.005 meV, on up to eight randomly shifted k-meshes.", "BoltzTraP2 interpolated the bands from 3,156 k-points that symmetry leaves distinct, and misses further points near the edges by about 2 meV. The crystal's lattice planes lie up to 8.9 Å apart, so each k-point near a band edge was put on a line of 12 across the zone, at right angles to those planes. As a check, the sums were repeated with lines of half as many, and with a Fourier series that is smoother from one line to the next, and on a coarser mesh of the interpolated bands, each time with other random shifts. That changes the given tables of Seebeck coefficients and conductivities by 5% or less, with a coefficient's size taken as at least 86 μV/K and at most 500.", "If the real crystal has a gap, even HSE06 may leave it too narrow or closed, since the structure was relaxed without one, which can move the bonds that set it.", "The undoped values hang on the gap, and the coefficient above all on the assumption that electrons and holes have the same relaxation time. At 600 and 900 K the two sets disagree even in its sign, so the bands alone don't settle it.", "The highest power factor is sought among the dopings of 10¹⁷ to 10²¹ per cm³ that give the coefficient the carriers' own sign, and leave the Fermi level within 0.5 eV of the gap. At 300 K it is still rising at one of those limits. At 300 and 600 K its coefficient is under 100 μV/K in size, so the carriers' own conduction of heat would leave a poor thermoelectric.", "The remaining notes are on the crystal's structure and ground state.", "The crystal's relaxation moved far from the starting structure.", "The ground state's bands, in r²SCAN+rVV10, touch or overlap only slightly, and that functional can close a real gap."]}, "run_times": {"this_property": ["r²SCAN single point, 2 runs (12 atoms): 7 s (36 k-points) and 15 s (150 k-points) on 4 vCPUs (AMD EPYC).", "r²SCAN single point with band energies, 2 runs (12 atoms, 90 k-points): 10 s (bands at 48 k-points) and 11 s (bands at 148 k-points) on 16 vCPUs.", "r²SCAN single point with band energies, 2 runs (12 atoms, 90 k-points): 28 s (bands at 15 k-points) and 35 s (bands at 25 k-points) on 4 vCPUs (Intel Xeon).", "r²SCAN+SOC single point with band energies, 4 runs (12 atoms, 72 k-points): from 27 s (bands at 48 k-points) to 78 s (bands at 203 k-points) on 16 vCPUs, summing to 4.2 min.", "r²SCAN+SOC single point with band energies, 10 runs (12 atoms, 72 k-points): from 2.0 min to 6.6 min (both of those: bands at 242 k-points) on 16 vCPUs (Intel Xeon), summing to 47 min.", "BoltzTraP2, band interpolation and Boltzmann transport, 3 runs (12 atoms, 6 bands): from 2.4 min (2,425 irreducible k-points) to 3.1 min (3,156 irreducible k-points) on 16 vCPUs, summing to 8.0 min.", "BoltzTraP2, band interpolation and Boltzmann transport (12 atoms, 6 bands, 3,156 irreducible k-points): 76 s on 4 vCPUs (AMD EPYC).", "BoltzTraP2, band interpolation and search for valleys (12 atoms, 6 bands, 739 irreducible k-points): 23 s on 4 vCPUs (Intel Xeon).", "Together these used 16 vCPU-hours."]}}